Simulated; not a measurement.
{"formula": "CaMg3O4", "space_group": "Cmmm", "property": "relaxed structure and formation energy", "method": {"name": "r²SCAN", "program": "dft", "known_error": "On oxides and halides in our tests, it missed measured formation enthalpies by 0.07 eV per atom and volumes by 1% on average. Its competing phases and elements may have used one too. Put on one zero, their energies agreed within 0.13 meV per atom in nine of ten, but about one magnetic run in fifty ended in another state."}, "notes": ["A learned potential took the relaxation's first steps, and DFT finished it. No distortion of lower symmetry was looked for, except any that an order of spins or orbitals brings, so the crystal may be unstable against one.", "The hull is built from a list of measured and predicted phases of these elements, in the same method. Most of those were relaxed by a learned potential and then loosely by DFT, which in a few left the potential's cell as it was.", "A label such as Mg1 counts that element's sites, in the structure's order.", "The formation energy is relative to fcc Ca, hcp Mg and O₂ molecules.", "The gap in r²SCAN is typically 20 to 30% too narrow, by our tests."], "structure": {"cell": {"a": 6.194, "b": 8.747, "c": 3.089}, "sites": [["Ca", "2a", 0, 0, 0], ["Mg", "2b", 0.5, 0, 0], ["Mg", "4f", 0.25, 0.25, 0.5], ["O", "4h", 0.268, 0, 0.5], ["O", "4i", 0, 0.2588, 0]], "relaxed_in": "r²SCAN", "before_relaxation": {"source": "a calculated one from the Alexandria database", "space_group": "Cmmm", "cell": {"a": 6.259, "b": 8.842, "c": 3.126}, "sites": [["Ca", "2a", 0, 0, 0], ["Mg", "2b", 0.5, 0, 0], ["Mg", "4f", 0.25, 0.25, 0.5], ["O", "4h", 0.2675, 0, 0.5], ["O", "4i", 0, 0.2587, 0]]}}, "values": {"formation_energy_eV_per_atom": -2.938, "energy_above_hull_meV_per_atom": 97, "cohesive_energy_eV_per_atom": 5.26, "band_gap_eV": 4.97, "gap_is_direct": true, "least_direct_gap_eV": 4.97, "density_g_per_cm3": 3.51, "volume_Å3_per_atom": 10.46, "magnetic_order": "none", "dimensions_of_bonding": 3, "is_polar": false, "nearest_neighbours_Å": {"Mg–O": 2.11, "Ca–O": 2.26}, "neighbours": {"Ca": "6 O (2 at 2.26 and 4 at 2.27 Å) [CaO₆ octahedron, angles 86 to 94°]", "Mg1": "6 O at 2.11 Å [MgO₆ octahedron, angles 86 to 94°]", "Mg2": "6 O at 2.19 Å [MgO₆ octahedron, angles 86 to 94°]", "O1": "4 Mg (2 at 2.11 and 2 at 2.19 Å) and 2 Ca at 2.27 Å", "O2": "5 Mg (1 at 2.11 and 4 at 2.19 Å) and 1 Ca at 2.26 Å"}, "shortest_distances_of_other_pairs_Å": {"Ca–Ca": 3.09, "Mg–Mg": 3.09, "Ca–Mg": 3.09}, "lowest_mixture_of_other_formulas": [{"formula": "MgO", "space_group": "Fm-3m", "share_of_atoms": 0.75, "formation_energy_eV_per_atom": -2.973, "structure_is_from": "the Materials Project"}, {"formula": "CaO", "space_group": "Fm-3m", "share_of_atoms": 0.25, "formation_energy_eV_per_atom": -3.219, "structure_is_from": "the Materials Project"}], "energy_above_that_mixture_meV_per_atom": 97}, "notes_on_the_results": {"notes": ["Through its 6 O, Ca shares edges with 2 Ca and 10 Mg, and corners with 6 Mg. Through its 6 O, Mg1 shares edges with 2 Ca and 10 Mg, and corners with 6 Ca. Through its 6 O, Mg2 shares edges with 4 Ca and 8 Mg, and corners with 6 Mg (Mg–O–Mg 174 to 176°).", "Another structure of this formula, one from the Materials Project in space group Pm-3m, lies 57 meV per atom above the crystal.", "No moments survive from a start with parallel spins.", "The band gap is direct, at Γ."]}, "run_times": {"relaxation_and_ground_state": ["The learned potential PET-MAD, first guess at the structure, which DFT may not use (8 atoms): 13 s on 4 vCPUs (Intel Xeon).", "r²SCAN single point, 2 runs (8 atoms): 7 s (120 k-points, spin-polarised) and 8 s (432 k-points) on 4 vCPUs (AMD EPYC).", "r²SCAN relaxation (8 atoms, 120 k-points, 5 steps): 7 s on 4 vCPUs (AMD EPYC).", "r²SCAN single point with band energies, 2 runs (8 atoms, 120 k-points): 5 s (bands at 4 k-points) and 9 s (bands at 124 k-points) on 4 vCPUs (AMD EPYC).", "Together these used 3.3 vCPU-minutes."]}}